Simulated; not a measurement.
{"formula": "BP", "space_group": "F-43m", "property": "a dopant's or impurity's charge states, levels and formation energy", "of": {"defect": "Sc on B's site"}, "series": ["Guests on B's site in BP (F-43m)", "Sc on B's site in different crystals"], "results": {"r²SCAN": {"method": {"name": "r²SCAN supercell at one k-point, searched from several starting structures in PBEsol, corrected for its size, and set against HSE06's band edges", "program": "VASP 6.6.1 for the supercells and the alignment of the band edges, and our DFT code for the host's permittivities, gap in HSE06 and competing phases, with our own scripts for the search, the relaxations and the size correction", "known_error": "As it's run here, against 16 measured levels of s and p elements on a site (12 in Si or Ge), this method was 0.09 eV off on average, or 7% of the gap (34% at worst), where guessing mid-gap is 31% off. That passed our mark. It gave no value for 2 more. The tests of the method as it's run here weren't blind: the calculation, and our rules for which values count, were refined after results on those cases had been seen, though nothing was fitted to them. Formation energies were checked only for 8 interstitial 3d metals in Si, and were 0.43 eV (16%) from measured ones on average, and mostly too low.", "formation_energies": "They are VASP's, all lowered by 0.10 eV, which is our DFT code's difference from it on single points at a charge of 0, each with its own elements. That is because VASP's PAW files here are lighter."}, "values": {"host_band_gap_in_HSE06_eV": 1.96, "stable_charges": [2, 1, 0], "transition_levels": [{"charges": "+2/+1", "above_valence_band_eV": 0.32, "below_conduction_band_eV": 1.64}, {"charges": "+1/0", "above_valence_band_eV": 0.6, "below_conduction_band_eV": 1.36}], "formation_energy_with_fermi_level_at_valence_band_top_eV": {"+2": 5.41, "+1": 5.73, "0": 6.33, "-1": 8.86}, "formation_energy_with_fermi_level_in_mid_gap_eV": 6.33, "growth_for_these_energies": {"favours_the_defect": "most", "chemical_potentials_from_elements_at_0_K_eV": {"Sc": -3.39, "B": -0.96}, "in_equilibrium_with": ["solid ScP from the Materials Project"]}, "unpaired_electrons": {"+2": 0, "+1": 1, "0": 0}}, "bader_charges": {"method": "Bader's partition of r²SCAN's density in our DFT code, on VASP's structures and spins, in units of e. They are usually much smaller than formal charges.", "by_the_cell's_charge": {"+2": {"guest": 1.56, "atom_that_it_replaces": 0.68, "nearest_neighbours": [{"element": "B", "count": 4, "mean_charge": 0.52, "in_the_perfect_crystal": 0.68}, {"element": "P", "count": 4, "mean_charge": -0.86, "in_the_perfect_crystal": -0.68}]}, "+1": {"guest": 1.55, "atom_that_it_replaces": 0.68, "nearest_neighbours": [{"element": "B", "count": 2, "mean_charge": 0.54, "in_the_perfect_crystal": 0.68}, {"element": "P", "count": 4, "mean_charge": -0.89, "in_the_perfect_crystal": -0.68}]}, "0": {"guest": 1.45, "atom_that_it_replaces": 0.68, "nearest_neighbours": [{"element": "B", "count": 3, "mean_charge": 0.47, "in_the_perfect_crystal": 0.68}, {"element": "P", "count": 4, "mean_charge": -0.9, "in_the_perfect_crystal": -0.68}]}}}, "second_code": {"method": "Our DFT code repeated the stable states in r²SCAN as single points on VASP's structures and spins, with its own PAW files and its own energies of the elements. It then searched each for a lower electronic state, with the spin free and the atoms held. The structures, the band edges, any change in a larger supercell and any hydrogen-like estimate are taken from the first calculation, so those aren't checked.", "levels_above_valence_band": {"(+2/+1)": {"VASP_eV": 0.32, "dft_eV": 0.35, "difference_as_percent_of_the_gap": 1.4}, "(+1/0)": {"VASP_eV": 0.6, "dft_eV": 0.57, "difference_as_percent_of_the_gap": -1.5}}, "formation_energy_from_the_elements_in_mid_gap": {"VASP_eV": 4.0, "dft_eV": 3.9, "difference_as_percent": -2.4}, "search_by_charge": {"+2": "It found no state more than 0.05 eV lower.", "+1": "It found no state more than 0.05 eV lower.", "0": "It found no state more than 0.05 eV lower."}}, "g0w0": {"method": "Our DFT code ran G₀W₀ from r²SCAN, without spin–orbit coupling, on the host's own cell, with a k-mesh of 5×5×5, and on the defect's closed shells, with the supercell's 54 sites and one k-point. A closed shell's quasiparticle gives the level with the atoms held, and our own code corrects that for the cell's size, taking its charge as a point. VASP's energy of the relaxation that follows is added where an electron leaves, and subtracted where one arrives. A level that takes several electrons at once is the mean of its steps. These levels weren't converged in the cell's size or checked against measurements, and a d or f level can depend strongly on the functional from which G₀W₀ starts.", "host's_gap_eV": 2.15, "levels": {"(+2/+1)": {"r²SCAN's_level_as_percent_of_HSE06's_gap": 16, "G₀W₀'s_level_above_its_valence_band_eV": 0.31, "as_percent_of_its_gap": 14, "steps": [{"from_charge": 2, "to_charge": 1, "G₀W₀'s_level_with_the_atoms_held_eV": 0.47, "r²SCAN's_relaxation_energy_eV": 0.17}]}, "(+1/0)": {"r²SCAN's_level_as_percent_of_HSE06's_gap": 31, "G₀W₀'s_level_above_its_valence_band_eV": 0.51, "as_percent_of_its_gap": 24, "steps": [{"from_charge": 0, "to_charge": 1, "G₀W₀'s_level_with_the_atoms_held_eV": 0.31, "r²SCAN's_relaxation_energy_eV": 0.2}]}}}}, "HSE06": {"method": {"name": "HSE06 supercell at one k-point, with the atoms relaxed from where r²SCAN left them after a search in PBEsol, and corrected for its size", "program": "Our DFT code, after the semilocal runs in VASP 6.6.1, with our own scripts for the search, the relaxations and the size correction", "known_error": "As it's run here, against 18 measured levels of s and p elements on a site (13 in Si or Ge), this method was 0.08 eV off on average, or 9% of the gap (36% at worst), and mostly too high, where guessing mid-gap is 32% off. That passed our mark. The tests of the method as it's run here weren't blind: the calculation, and our rules for which values count, were refined after results on those cases had been seen, though nothing was fitted to them."}, "values": {"host_band_gap_eV": 1.96, "stable_charges": [2, 1, 0], "transition_levels": [{"charges": "+2/+1", "above_valence_band_eV": 0.25, "below_conduction_band_eV": 1.71}, {"charges": "+1/0", "above_valence_band_eV": 0.47, "below_conduction_band_eV": 1.49}]}}, "DD-RSH-CAM": {"method": {"name": "DD-RSH-CAM supercell at one k-point, with the atoms relaxed from where r²SCAN left them after a search in PBEsol, and corrected for its size", "program": "Our DFT code, after the semilocal runs in VASP 6.6.1, with our own scripts for the search, the relaxations and the size correction", "known_error": "As it's run here, against 16 measured levels of s and p elements on a site (13 in Si or Ge), this method was 0.10 eV off on average, or 10% of the gap (42% at worst), and mostly too high, where guessing mid-gap is 31% off. That passed our mark. It gave no value for 2 more. The tests of the method as it's run here weren't blind: the calculation, and our rules for which values count, were refined after results on those cases had been seen, though nothing was fitted to them."}, "values": {"host_band_gap_eV": 1.95, "stable_charges": [2, 1, 0], "transition_levels": [{"charges": "+2/+1", "above_valence_band_eV": 0.3, "below_conduction_band_eV": 1.65}, {"charges": "+1/0", "above_valence_band_eV": 0.56, "below_conduction_band_eV": 1.39}]}}}, "agreement": "The functionals r²SCAN, HSE06 and DD-RSH-CAM agree that this defect can turn positive (a donor level), and that it is stable at a charge of +2, +1 and 0. A level counts here however deep it is, and needn't dope the crystal. Of the levels that can be compared, (+1/0) differs most: r²SCAN, HSE06 and DD-RSH-CAM put it 31%, 24% and 29% of the way up their gaps, and differ by 7% of the gap. These results aren't independent: the hybrids start from r²SCAN's structures and spins, or from each other's, and try no other charge, and r²SCAN takes HSE06's band edges.", "formation_energy_from_the_elements_in_mid_gap": {"about": "The guest comes from its element at 0 K, and any atom that it replaces returns to its own, so no compound limits their chemical potentials. The Fermi level is in the middle of HSE06's gap, and each method has its own lowest charge there. The elements have r²SCAN's structures and magnetic orders in each method, but for weak moments and moves worth under 0.05 eV, and any change that r²SCAN found in a larger supercell is added in each. Unless it's noted otherwise, the r²SCAN and rev-vdW-DF2 values are VASP's, shifted by our DFT code's difference from it on single points in r²SCAN. The HSE06 value comes from the same code and supercells as its levels, with no dispersion forces. The rev-vdW-DF2 value comes from single points in VASP on r²SCAN's structures and spins, at each charge within 0.5 eV of the lowest in r²SCAN. HSE06's and rev-vdW-DF2's formation energies haven't been checked against measurements. HSE06's value rests on elemental Sc, and a hybrid is poorly suited to a metal with partly filled d bands.", "r²SCAN": {"program": "VASP, shifted towards our DFT code", "charge": 0, "energy_eV": 3.9}, "HSE06": {"program": "our DFT code", "charge": 0, "energy_eV": 3.93, "by_charge_with_fermi_level_at_valence_band_top_eV": {"+2": 3.21, "+1": 3.46, "0": 3.93}}, "rev-vdW-DF2": {"program": "VASP, shifted towards our DFT code", "charge": 0, "energy_eV": 3.72}, "agreement": {"on_the_sign": "they agree", "spread_eV": 0.21, "spread_as_percent_of_the_mean_size": 5}}, "explaining_quantities": {"about": "These are for the first supercell, and the charges that came out stable, except those whose energy is only an estimate. Each functional relaxes from the last one's structure, and stops once it's predicted to gain under 8 meV more (16 in r²SCAN, after its first step), so distances may be a few hundredths of an Å off its own minimum, or still the last one's. One k-point can split bonds that should be equal, by as much as 6% for a soft centre in a narrow gap, and so a splitting of that size doesn't show a real distortion. A guest's move off its site may be false too. Orbitals are Kohn–Sham ones at the supercell's one k-point, which misses the band edges, and count from that functional's own valence-band top with no correction for the cell's charge, so they aren't transition levels. The nearest atoms needn't all be bonded.", "host_band_edges_on_r²SCAN's_structure_with_the_mean_potentials_aligned": {"r²SCAN": {"valence_band_top_eV": 0.0, "conduction_band_bottom_eV": 1.44}, "HSE06": {"valence_band_top_eV": -0.38, "conduction_band_bottom_eV": 1.58}}, "host_static_permittivity_in_r²SCAN_principal_values": [8.8, 8.8, 8.8], "r²SCAN": {"moments_and_shares": "within VASP's atomic spheres", "nearest_atoms_of_the_replaced_atom_Å": {"P": [1.96, 1.96, 1.97, 1.97]}, "by_charge": {"+2": {"nearest_atoms_Å": {"P": [2.3, 2.31, 2.51, 2.51], "B": [2.75, 2.75, 2.76, 2.77]}, "guest_off_its_site_Å": 0.79, "largest_move_of_a_host_atom_Å": 0.67, "the_cell's_moment_μB": 0, "highest_filled_orbital": {"eV": -0.6, "percent_on_the_guest": 3}, "lowest_empty_orbital": {"eV": 0.7, "percent_on_the_guest": 17}}, "+1": {"nearest_atoms_Å": {"P": [2.32, 2.32, 2.47, 2.52], "B": [2.75, 2.78, 2.83, 2.85]}, "guest_off_its_site_Å": 0.74, "largest_move_of_a_host_atom_Å": 0.7, "the_cell's_moment_μB": 1, "moment_on_the_guest_μB": 0.07, "highest_filled_orbital": {"eV": 0.34, "percent_on_the_guest": 14}, "lowest_empty_orbital": {"eV": 0.88, "percent_on_the_guest": 19}}, "0": {"nearest_atoms_Å": {"P": [2.26, 2.26, 2.29, 2.73], "B": [2.56, 2.57, 2.62]}, "guest_off_its_site_Å": 0.93, "largest_move_of_a_host_atom_Å": 0.43, "the_cell's_moment_μB": 0, "highest_filled_orbital": {"eV": 0.23, "percent_on_the_guest": 25}, "lowest_empty_orbital": {"eV": 1.99, "percent_on_the_guest": 15}}}}, "HSE06": {"moments_and_shares": "Hirshfeld's and Voronoi's, in our DFT code", "nearest_atoms_of_the_replaced_atom_Å": {"P": [1.96, 1.96, 1.97, 1.97]}, "by_charge": {"+2": {"nearest_atoms_Å": {"P": [2.32, 2.33, 2.53, 2.53], "B": [2.74, 2.75, 2.75, 2.75]}, "guest_off_its_site_Å": 0.81, "largest_move_of_a_host_atom_Å": 0.7, "the_cell's_moment_μB": 0, "highest_filled_orbital": {"eV": -0.63, "percent_on_the_guest": 7}, "lowest_empty_orbital": {"eV": 1.21, "percent_on_the_guest": 8}}, "+1": {"no_atom_moved_in_this_functional": true, "nearest_atoms_Å": {"P": [2.32, 2.32, 2.47, 2.52], "B": [2.75, 2.78, 2.83, 2.85]}, "guest_off_its_site_Å": 0.74, "largest_move_of_a_host_atom_Å": 0.7, "the_cell's_moment_μB": 1, "moment_on_the_guest_μB": 0.07, "highest_filled_orbital": {"eV": 0.42, "percent_on_the_guest": 7}, "lowest_empty_orbital": {"eV": 1.34, "percent_on_the_guest": 9}}, "0": {"nearest_atoms_Å": {"P": [2.28, 2.28, 2.3, 2.71], "B": [2.56, 2.56, 2.61]}, "guest_off_its_site_Å": 0.93, "largest_move_of_a_host_atom_Å": 0.44, "the_cell's_moment_μB": 0, "highest_filled_orbital": {"eV": 0.22, "percent_on_the_guest": 14}, "lowest_empty_orbital": {"eV": 2.53, "percent_on_the_guest": 5}}}}, "DD-RSH-CAM": {"moments_and_shares": "Hirshfeld's and Voronoi's, in our DFT code", "nearest_atoms_of_the_replaced_atom_Å": {"P": [1.96, 1.96, 1.97, 1.97]}, "by_charge": {"+2": {"nearest_atoms_Å": {"P": [2.32, 2.33, 2.53, 2.53], "B": [2.74, 2.74, 2.75, 2.75]}, "guest_off_its_site_Å": 0.82, "largest_move_of_a_host_atom_Å": 0.7, "the_cell's_moment_μB": 0, "highest_filled_orbital": {"eV": -0.62, "percent_on_the_guest": 7}, "lowest_empty_orbital": {"eV": 1.3, "percent_on_the_guest": 7}}, "+1": {"nearest_atoms_Å": {"P": [2.33, 2.33, 2.48, 2.51], "B": [2.75, 2.78, 2.82, 2.84]}, "guest_off_its_site_Å": 0.74, "largest_move_of_a_host_atom_Å": 0.72, "the_cell's_moment_μB": 1, "moment_on_the_guest_μB": 0.06, "highest_filled_orbital": {"eV": 0.39, "percent_on_the_guest": 7}, "lowest_empty_orbital": {"eV": 1.41, "percent_on_the_guest": 8}}, "0": {"nearest_atoms_Å": {"P": [2.27, 2.27, 2.3, 2.72], "B": [2.56, 2.56, 2.61]}, "guest_off_its_site_Å": 0.94, "largest_move_of_a_host_atom_Å": 0.44, "the_cell's_moment_μB": 0, "highest_filled_orbital": {"eV": 0.22, "percent_on_the_guest": 14}, "lowest_empty_orbital": {"eV": 2.52, "percent_on_the_guest": 4}}}}}, "structure": {"host": {"relaxed_in": "r²SCAN", "relaxed_by": "our DFT code", "cell": {"a": 4.536}, "sites": [["B", "4a", 0, 0, 0], ["P", "4c", 0.25, 0.25, 0.25]], "starting_structure": "a measured one from the Crystallography Open Database"}, "defect_in_r²SCAN": {"supercell_vectors_Å": [[-6.804, 0.0, 6.804], [0.0, 6.804, 6.804], [-6.804, 6.804, 0.0]], "the_16_nearest_atoms_from_the_guest_by_charge_Å": {"+2": [["P", 1.59, 1.57, 0.57], ["P", -1.57, -1.59, 0.57], ["P", -1.15, 1.14, -1.92], ["P", 1.15, -1.15, -1.91], ["B", 0.03, 2.32, 1.48], ["B", -2.32, -0.04, 1.48], ["B", 2.33, 0.01, 1.48], ["B", -0.02, -2.34, 1.48], ["P", -1.1, 1.09, 2.57], ["P", 1.11, -1.11, 2.57], ["B", -2.27, 2.26, -0.79], ["B", 2.28, -2.28, -0.79], ["B", 2.34, 2.33, -0.95], ["B", -2.34, -2.35, -0.95], ["P", -1.12, 3.41, 0.32], ["P", -3.42, 1.12, 0.32]], "+1": [["P", 1.62, 1.52, 0.66], ["P", -1.51, -1.62, 0.7], ["P", -1.1, 1.13, -1.91], ["P", 1.21, -1.17, -1.87], ["B", -2.26, -0.03, 1.56], ["B", 0.08, 2.3, 1.56], ["B", 0.07, -2.36, 1.56], ["B", 2.39, -0.03, 1.55], ["P", -1.05, 1.09, 2.64], ["P", 1.19, -1.15, 2.64], ["B", -2.21, 2.25, -0.75], ["B", -2.25, -2.35, -0.87], ["B", 2.34, -2.31, -0.74], ["B", 2.4, 2.3, -0.86], ["P", -3.35, 1.1, 0.38], ["P", -1.06, 3.38, 0.38]], "0": [["P", -1.97, -0.81, 0.75], ["P", 0.81, 1.97, 0.75], ["P", 0.78, -0.79, -2.0], ["B", 1.8, 0.56, 1.74], ["B", -0.57, -1.8, 1.74], ["B", 1.79, -1.8, -0.64], ["P", -1.56, 1.55, -1.63], ["P", 0.6, -0.6, 2.83], ["P", 2.88, -0.6, 0.53], ["P", 0.6, -2.89, 0.53], ["B", -0.55, 2.85, 1.74], ["B", -2.85, 0.54, 1.75], ["B", 1.8, 2.84, -0.61], ["B", -2.84, -1.8, -0.61], ["B", 1.79, 0.53, -2.9], ["B", -0.53, -1.79, -2.9]]}}}, "notes": {"on all the methods": ["Charges from +2 to −2 were calculated, in a supercell of 54 atoms whose images lie 9.6 Å apart. There, at one mean-value k-point, away from Γ, VASP relaxed 57 defect structures with PBEsol, and then, with r²SCAN, the best at each charge that the defect held. A relaxation stops, often at its first step in the second functional, once it is predicted to gain under 4 meV more in the first or 8 meV in the second (16 after its first step), and that gain is counted. One that runs out of steps may have up to 50 meV left. The size correction (after Kumagai and Oba) uses a static permittivity of 8.8. Of the structures in PBEsol, 32 began from random distortions, at charges of +2, +1, 0 and −1, and eight of these came to no usable end. Where PBEsol left other forms near the best there, the lowest few were relaxed in r²SCAN too. Last, five in PBEsol began from the best structure of a nearby charge. That stage, with its finds carried to nearby charges, lowered the first supercell's own state by 0.15 eV at 0.", "With r²SCAN, VASP also ran the states that are stable or nearly so in a larger supercell, of 128 atoms whose images lie 12.8 Å apart, but at a charge of +2, a carrier that was held in the first cell didn't stay localised there by our test, which can be too strict. So they all keep the first cell's energies, of which that state's is less sure than usual.", "An electron that might trap itself beside it wasn't sought.", "This Sc has no valence electron left to give once the defect's charge is 0, so at +2 the further holes are on the host's atoms.", "Only the nearest neighbours are listed, so longer bonds may be left out.", "Every value leaves out spin–orbit coupling, which in r²SCAN hardly changes the host's gap.", "The host was relaxed with its symmetry kept. On a coarser k-mesh that both codes took, VASP's gap with the supercell's PAW files differs from our DFT code's in HSE06 by −0.009 eV (−0.5%), and in DD-RSH-CAM by +0.012 eV (+0.6%).", "DD-RSH-CAM's share of exact exchange comes from the electronic permittivity in r²SCAN, and wasn't made self-consistent. Fitted to the screening in the random-phase approximation on r²SCAN's bands, its inverse range is 1.42 Å⁻¹.", "The search can still miss a lower structure. In 91 settled defects of a random sample, twelve further random starting structures at each charge that they held lowered the least energy at some Fermi level by over 0.1 eV in 11, in r²SCAN's first supercell. The median of those falls was 0.4 eV (17% of the gap), and the largest 1.9 eV. Counting unstable charges too, 27 of 424 states fell by over 0.1 eV. This record's values include no such further random structures.", "At a charge of 0, the stage with random starts replaced the search's earlier state, for a gain of under 0.5 eV. That earlier state didn't go on to any larger supercell or hybrid, where it could be the lower. ", "These energies are the first supercell's alone, at one k-point. ", "To scale any error here, 0.1 eV is 5.1% of this crystal's gap in HSE06. The tests and other runs of ours that the methods' notes cite mostly used earlier builds of the programs."], "on r²SCAN": ["Aligned by the mean electrostatic potential, HSE06's valence-band top lies 0.38 eV below r²SCAN's, and its conduction-band bottom 0.14 eV above r²SCAN's, whose gap is 1.44 eV with the supercell's settings. Unless it is said below, a deep level stays put while those edges move, so its depth changes by that edge's shift.", "At a charge of 0, it has 4 P at 2.26 to 2.73 Å and 3 B at 2.56 to 2.62 Å, where B had 4 P at 1.96 Å, and lies 0.9 Å off the site. At a charge of +1, with one unpaired electron and 69% of the atoms' spin on two P, one Sc and two B, it has 4 P at 2.32 to 2.52 Å and 2 B at 2.75 to 2.78 Å, where B had 4 P at 1.96 Å, and lies 0.7 Å off the site, and 2 P atoms have moved 0.6 to 0.7 Å away from the defect's site. At a charge of +2, it has 4 P at 2.30 to 2.51 Å and 4 B at 2.76 Å, where B had 4 P at 1.96 Å, and lies 0.8 Å off the site.", "At a charge of +1 the defect can capture an electron from the conduction-band bottom, which frees 1.36 eV. Its luminescence isn't settled, since in one parabola the forces would account for under half of the relaxation within the cell (as where a bond forms or breaks, or more rarely where one k-point sets the two states' unlike orientations apart in energy). The atoms then move, by 5.4 amu^½ Å in mass-weighted distance. Any error in HSE06's gap passes into these energies.", "Where Sc has a partly filled d or f shell, its levels are less sure, since r²SCAN misplaces such a shell.", "With the Fermi level at the valence-band top, the formation energy is 11.97 eV at a charge of −2. By these runs that charge is never stable, and in a larger cell the defect may not keep it.", "The supercell's shape and volume were held, and the strain around this Sc reaches its images, so the formation energies may be too high or too low.", "The level (+2/+1) lies inside r²SCAN's own valence band, and would leave the gap if it moved with that edge to HSE06's.", "The chemical potentials rest on energies at 0 K in r²SCAN, by our DFT code, of the elements, the host and any competing phases, each relaxed within its symmetry and searched for lower magnetic states in small cells. Those phases were picked from lists of known and predicted crystals by earlier calculations and learned potentials' estimates, so one may have been missed. Unmeasured cells that seem to be only the host with a little of the guest weren't counted.", "The formation energy depends only on the difference between the two chemical potentials, and other pairs may give the same."], "on HSE06": ["Our DFT code then relaxed the perfect cell and six of the defect's structures in HSE06, on the same lattice. The perfect cell's atoms hardly moved. The valence-band top is the perfect cell's highest level, moved by HSE06's step from its k-point to the true top, and the gap of 2.0 eV is HSE06's by our DFT code.", "At each structure's end our DFT code searched for a lower electronic state, with the net spin free. The atoms were held in that search, so it can miss a state that is lower only once they have moved. For the states that count it found none more than 0.03 eV lower.", "As the Fermi level rises through the gap, the defect's charge goes from +2 to +1, then 0. (+2/+1) lies 0.25 eV above the valence-band top and 1.71 eV below the conduction-band bottom. (+1/0) lies 0.47 eV above the valence-band top and 1.49 eV below the conduction-band bottom. No negative state was found to be stable in the gap (though the crossing (0/−1) lies only 0.47 eV inside the conduction band).", "Counting from the valence-band top, the study from r²SCAN's energies, in the same gap, has (+2/+1) at 0.32 eV; (+1/0) at 0.60 eV.", "At a charge of 0, it has 4 P at 2.28 to 2.71 Å and 3 B at 2.56 to 2.61 Å, where B had 4 P at 1.96 Å, and lies 0.9 Å off the site. At a charge of +1, with one unpaired electron and 47% of the atoms' spin on three P and one Sc, it has 4 P at 2.32 to 2.52 Å and 2 B at 2.75 to 2.78 Å, where B had 4 P at 1.96 Å, and lies 0.7 Å off the site, and 2 P atoms have moved 0.6 to 0.7 Å away from the defect's site. At a charge of +2, it has 4 P at 2.32 to 2.53 Å and 4 B at 2.75 Å, where B had 4 P at 1.96 Å, and lies 0.8 Å off the site, and two P have formed a bond of 2.56 Å.", "The defect's own relaxation in HSE06 gained 0.01 eV at +2, 0.00 eV at +1, 0.00 eV at 0, 0.01 eV at −1 and 0.01 eV at −2.", "At a charge of +1 the defect can capture an electron from the conduction-band bottom, which frees 1.49 eV. Its luminescence isn't settled, since in one parabola the forces would account for under half of the relaxation within the cell (as where a bond forms or breaks, or more rarely where one k-point sets the two states' unlike orientations apart in energy). The atoms then move, by 5.5 amu^½ Å in mass-weighted distance. Any error in HSE06's gap passes into these energies.", "Where Sc has a partly filled d or f shell, its levels are less sure, since its starting structures and spins come from semilocal functionals, and a hybrid too can misplace such a shell. That near the valence-band top, and at so high a charge, (+2/+1) may not lie in the gap at all, given the error of the correction for the cell's size.", "The charge +1 is stable by only 0.11 eV, which is within this method's error, so it may not be stable at all."], "on DD-RSH-CAM": ["Our DFT code then relaxed the perfect cell and six of the defect's structures in DD-RSH-CAM, on the same lattice. The perfect cell's atoms hardly moved. The valence-band top is the perfect cell's highest level, moved by DD-RSH-CAM's step from its k-point to the true top, and the gap of 2.0 eV is DD-RSH-CAM's by our DFT code. DD-RSH-CAM's share of exact exchange falls from 100% at short range to 11% at long range, which is the inverse of the crystal's electronic permittivity, and is half way between at 0.3 Å.", "At each structure's end our DFT code searched for a lower electronic state, with the net spin free. The atoms were held in that search, so it can miss a state that is lower only once they have moved. For the states that count it found none more than 0.03 eV lower.", "As the Fermi level rises through the gap, the defect's charge goes from +2 to +1, then 0. (+2/+1) lies 0.30 eV above the valence-band top and 1.65 eV below the conduction-band bottom. (+1/0) lies 0.56 eV above the valence-band top and 1.39 eV below the conduction-band bottom. No negative state was found to be stable in the gap (though the crossing (0/−1) lies only 0.42 eV inside the conduction band).", "Counting from the valence-band top, the study from r²SCAN's energies, in HSE06's gap of 2.0 eV, has (+2/+1) at 0.32 eV; (+1/0) at 0.60 eV. That puts (+2/+1) 1.64 eV and (+1/0) 1.36 eV below HSE06's conduction-band bottom.", "At a charge of 0, it has 4 P at 2.27 to 2.72 Å and 3 B at 2.56 to 2.61 Å, where B had 4 P at 1.96 Å, and lies 0.9 Å off the site. At a charge of +1, with one unpaired electron and 39% of the atoms' spin on three P, it has 4 P at 2.33 to 2.51 Å and 3 B at 2.75 to 2.82 Å, where B had 4 P at 1.96 Å, and lies 0.7 Å off the site, and 2 P atoms have moved 0.7 Å away from the defect's site. At a charge of +2, it has 4 P at 2.32 to 2.53 Å and 4 B at 2.74 Å, where B had 4 P at 1.96 Å, and lies 0.8 Å off the site, and 2 P atoms have moved 0.7 Å away from the defect's site, and two P have formed a bond of 2.55 Å.", "The defect's own relaxation in DD-RSH-CAM gained 0.01 eV at +2, 0.01 eV at +1, 0.01 eV at 0, 0.01 eV at −1 and 0.01 eV at −2.", "At a charge of +1 the defect can capture an electron from the conduction-band bottom, which frees 1.39 eV. Its luminescence isn't settled, since in one parabola the forces would account for under half of the relaxation within the cell (as where a bond forms or breaks, or more rarely where one k-point sets the two states' unlike orientations apart in energy). The atoms then move, by 5.6 amu^½ Å in mass-weighted distance. Any error in DD-RSH-CAM's gap passes into these energies.", "Where Sc has a partly filled d or f shell, its levels are less sure, since its starting structures and spins come from semilocal functionals, and a hybrid too can misplace such a shell. That near the valence-band top, and at so high a charge, (+2/+1) may not lie in the gap at all, given the error of the correction for the cell's size."]}, "run_times": ["HSE06 single point, with a search for lower states, in our DFT code, 2 runs (54 atoms): 39 to 42 s each on 8 vCPUs (AMD EPYC, Intel Xeon).", "HSE06 relaxation, with a search for lower states, in our DFT code, 8 runs (54 atoms): 28 to 181 s each on 8 vCPUs (AMD EPYC, Intel Xeon).", "HSE06 band edges of the host in our DFT code (2 atoms): 4 s on 16 vCPUs (AMD EPYC).", "DD-RSH-CAM single point, with a search for lower states, in our DFT code, 2 runs (54 atoms): 41 to 62 s each on 8 vCPUs (AMD EPYC, Intel Xeon).", "DD-RSH-CAM relaxation, with a search for lower states, in our DFT code, 8 runs (54 atoms): 19 to 293 s each on 8 vCPUs (AMD EPYC, Intel Xeon).", "DD-RSH-CAM band edges of the host in our DFT code (2 atoms): 5 s on 16 vCPUs (AMD EPYC).", "HSE06 single point of a reference in our DFT code, 2 runs (2 to 12 atoms): 18 s each on 8 vCPUs (AMD EPYC).", "r²SCAN single point, with a search for lower states, in our DFT code, 4 runs (54 atoms): 22 to 86 s each on 8 vCPUs (AMD EPYC, Intel Xeon).", "r²SCAN single point of a reference in our DFT code, 2 runs (2 to 12 atoms): 4 to 11 s each on 8 vCPUs (AMD EPYC).", "G₀W₀ of the host in our DFT code (2 atoms): 6 s on 16 vCPUs (AMD EPYC).", "G₀W₀ of a doped supercell in our DFT code, 2 runs (54 atoms): 33 to 38 s each on 16 vCPUs (Intel Xeon)."]}